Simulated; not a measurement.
{"material": "amorphous Sn₇Te₆₂S₃₁", "nominal_atomic_percent": {"S": 31.0, "Sn": 7.0, "Te": 62.0}, "how_its_cells_were_made": "A learned potential (a NEP) cooled 6 melts of about 100 atoms (starting temperature 1200 K) at 0.7 K/ps, under 0.3 GPa, and another, PET-MAD, annealed them. VASP, in r²SCAN+rVV10 without spin, then relaxed each glass's atoms and volume at 0 K. The melts were cooled under a load, which was chosen to bring six trial glasses near their measured densities. So fast a quench leaves more disorder than a real glass has, and the composition may really crystallise or unmix.", "cell": "Number 2 of 6. One cell's values scatter about the glass's.", "atoms_in_the_cell": {"S": 31, "Sn": 7, "Te": 62}, "structure": {"method": "A learned potential's quench, last relaxed in r²SCAN+rVV10 by our DFT code.", "cubic_cell_side_angstrom": 14.915, "positions_angstrom": {"S": [[5.88, 5.36, 13.24], [12.08, 11.11, 2.41], [10.75, 7.16, 14.62], [7.37, 2.21, 14.65], [0.72, 14.61, 8.63], [7.77, 9.47, 14.19], [0.79, 2.88, 13.35], [5.45, 1.23, 2.79], [0.38, 10.3, 14.33], [10.01, 4.57, 1.81], [7.9, 11.52, 13.99], [4.66, 3.89, 12.55], [11.21, 1.01, 0.81], [6.29, 10.62, 2.41], [6.8, 6.79, 1.25], [7.74, 13.82, 1.76], [10.54, 3.83, 13.0], [12.53, 13.02, 5.36], [1.57, 13.84, 14.2], [4.35, 10.82, 14.02], [13.6, 6.33, 12.36], [1.48, 6.85, 14.41], [13.01, 7.73, 2.63], [3.19, 6.47, 0.66], [2.44, 11.8, 2.44], [13.07, 5.8, 8.11], [13.01, 4.47, 0.74], [11.87, 4.81, 9.36], [7.72, 4.44, 10.48], [8.04, 3.89, 6.81], [3.5, 8.19, 1.71]], "Sn": [[14.77, 5.02, 14.08], [2.31, 11.61, 0.09], [9.69, 2.81, 0.15], [5.64, 9.07, 0.58], [5.17, 12.89, 1.95], [5.31, 4.06, 10.11], [8.71, 11.37, 1.48]], "Te": [[4.44, 4.66, 4.15], [12.64, 8.19, 13.52], [2.52, 2.9, 0.16], [14.45, 13.79, 10.41], [10.11, 8.02, 10.0], [9.72, 8.1, 3.57], [14.73, 1.18, 5.92], [7.83, 11.9, 5.37], [6.78, 9.61, 6.79], [13.58, 5.27, 2.96], [0.56, 5.61, 5.82], [5.16, 11.84, 11.22], [3.17, 10.79, 5.37], [5.09, 13.05, 5.09], [9.37, 3.98, 4.07], [13.17, 11.45, 8.95], [12.86, 12.71, 13.81], [4.73, 1.49, 9.18], [14.17, 2.06, 3.27], [7.96, 13.53, 8.46], [10.45, 13.88, 14.65], [10.89, 9.14, 7.56], [0.27, 8.65, 3.09], [0.12, 11.94, 6.8], [1.94, 5.19, 10.78], [14.53, 11.51, 2.62], [7.55, 6.21, 7.16], [4.83, 5.74, 7.87], [13.29, 3.08, 10.6], [5.76, 8.33, 10.39], [11.02, 14.52, 10.66], [0.66, 3.28, 9.21], [9.92, 0.97, 6.56], [11.58, 13.71, 7.59], [8.57, 2.72, 9.03], [11.17, 11.08, 4.68], [4.98, 8.63, 5.01], [3.26, 0.7, 11.4], [1.75, 7.45, 9.22], [7.19, 6.74, 3.59], [1.78, 5.26, 3.41], [1.06, 9.63, 12.07], [10.63, 6.89, 5.87], [1.83, 12.07, 11.09], [11.0, 11.78, 11.14], [8.94, 14.53, 3.8], [6.72, 0.99, 4.82], [2.5, 11.09, 8.11], [8.27, 14.86, 10.95], [5.22, 14.26, 12.69], [8.12, 9.82, 10.61], [3.87, 2.94, 6.35], [2.47, 0.52, 5.65], [13.93, 7.93, 9.15], [0.09, 8.5, 5.88], [1.85, 1.36, 2.36], [11.64, 2.91, 5.41], [4.7, 7.48, 12.84], [5.21, 12.8, 8.64], [14.56, 14.16, 0.72], [6.09, 3.24, 1.57], [9.43, 5.98, 13.01]]}}, "density": {"method": "The volume that VASP's r²SCAN+rVV10 gave after the learned potential's quench.", "known_error": "It was about 4% under the measured density in 32 chalcogenide glasses and films.", "g_per_cm3": 4.87}, "thermal_conductivity": {"method": "Calculated by the harmonic theory of Allen and Feldman, in r²SCAN+rVV10 without spin, by our plane-wave PAW DFT code. That relaxed the cell's atoms again at its volume, to 0.003 eV/Å, and found its force constants by perturbation theory, at 300 eV and Γ. They were interpolated to 4×4×4 wavevectors, with the long-ranged forces of the Born charges. A mode's diffusivity sums its couplings to the others by the heat flux, and we gave that sum's delta function a Gaussian's standard deviation of 0.31 meV, which is four spacings of the lower half of the modes. The modes have Bose–Einstein statistics, and the structure is frozen at every temperature. Anharmonicity, the long free paths of sound waves, any electrons' heat and a film's interfaces are left out.", "known_error": "It usually reads low, and it failed its check on changes. For about 35 chalcogenide glasses and films at room temperature, it gave a median of about 0.75 of the measured value, and 0.6 to 1.15 for eight in ten. Most bulk selenides read about 0.7, as did Ge₂Sb₂Te₅, the best-measured film, while one laboratory's films and two Te-rich glasses mostly read high. It followed the changes among bulk Ge–Ga–Se glasses, but among like tellurides it did worse than assuming none. Other temperatures are unchecked, and many such glasses soften or crystallise below 600 K.", "at_300_k_w_per_m_k": 0.135, "along_x_y_and_z_at_300_k_w_per_m_k": [0.151, 0.12, 0.134], "by_temperature_w_per_m_k": {"100 K": 0.126, "150 K": 0.131, "200 K": 0.134, "250 K": 0.135, "300 K": 0.135, "400 K": 0.136, "500 K": 0.136, "600 K": 0.136}}, "dielectric_response": {"method": "Perturbation theory in r²SCAN+rVV10 by our DFT code, on one shifted k-point, with the ions' part from the harmonic modes at Γ. One soft mode can dominate that part in a cell.", "known_error": "These weren't checked against measurements, and defect levels in a quenched cell's gap can inflate them. In 99 chalcogenide cells the electronic constant was a median 6% above that of a method in VASP, and the static one 9%. In this cell, the program warned that the k-points may be too few for this response.", "electronic_dielectric_constant": 14.4, "static_dielectric_constant": 32.2, "mean_born_charges_e": {"S": -1.53, "Sn": 3.54, "Te": 0.37}}, "run_times": ["r²SCAN+rVV10 relaxation, perturbation theory with a field and Allen–Feldman sums in our DFT code (100 atoms): 1,098 s on 16 vCPUs (AMD EPYC)."]}